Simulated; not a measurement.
{"property": "XPS core-level shifts at a defect", "host": "β-Si₃N₄", "formula": "Si3N4", "space_group": "P6_3/m", "defect": "vanadium (V, which isn't a vacancy) on a site of Si", "symbol": "V_Si(+1)", "charge": 1, "series": ["Core-level shifts of the host's atoms around a guest on a site of Si in β-Si₃N₄"], "method": "Every value is calculated by DFT, and not measured, in the plane-wave PAW program VASP 6.6.1. The cell has 168 sites, on a lattice from r²SCAN in our DFT code, with one mean-value k-point, a cutoff of 410 eV and the PAW files N, Si_GW and V_sv. The start is the lowest state of this charge in an earlier search of many sites, shapes and spins, in r²SCAN and HSE06. Its relaxation is in the meta-GGA r²SCAN, as a closed shell. That state's bonds, charges and core levels are used to choose at most three atoms, within 5.5 Å of the defect. On that structure, r²SCAN, the screened hybrid HSE06 and the GGA PBEsol give each one's binding energy as the difference of two total energies (ΔSCF), without and with a whole core hole. Its electron leaves the cell, the valence electrons relax, and the atoms and the other core electrons are held. The hole has no spin, and there is no spin–orbit coupling. Such an energy holds a constant of the PAW file, so only its shift is given, from a reference in the same supercell. Our own code aligns each cell with the perfect one by its far atoms' core levels, and takes out the potential of a charged defect's images, as Kumagai and Oba's point charges (Phys. Rev. B 89, 195205) in the crystal's calculated static permittivity. Bader charges are from critic2, with the smooth valence density summed in the whole density's basins, so they can differ from all-electron ones. The warm-ups start from neutral atoms' density, which in a charged cell draws a harmless warning from VASP's mixer (BRMIX).", "definitions": "A positive shift is to a higher binding energy. It's that between two peaks of one sample, with one Fermi level, in the limit of few defects. A defect that moves the Fermi level also moves all the peaks together, which isn't counted. A charged defect's own potential is counted, with no screening by free carriers or by a nearby defect of the other sign. The initial-state part is from the Kohn–Sham core level in the ground state, and the screening part is the rest, which is negative where the electrons screen the hole better than at the reference. The final state is the one that an SCF with a closed shell reached, and there are no satellites, widths or intensities. Few atoms lie beside a dilute defect, so a shift doesn't show that its peak could be seen. A small v is a vacancy.", "lab_check": "This method missed its lab check, whose mark was a mean miss of 25%. On 36 shifts of a host's atom with one or two known bonds changed, r²SCAN's mean miss was 0.63 eV, or 56% of the measured shifts' mean size (59% in HSE06 and 52% in PBEsol). Of the 34 that were measured at 0.3 eV or more, it gave 33 the right sign and 1 almost no shift, but it gave the smaller shift of Si–H in silicon the wrong sign. All are lines of O, C, Si, Ge or As, so no metal's line was checked, and none was measured at a lone defect in a bulk crystal. They are of the same bond at a surface, at an interface or in a film, where its strain, screening and charge differ. Our shift was too large in 13 of the 14 where our defect was charged (mostly O–H), and too small in 15 of the 22 where it was neutral. On 6 shifts between two forms of a guest, mostly in heavily doped or implanted samples, r²SCAN's mean miss was 2.55 eV (89%), with every sign right. Most of that miss is from two shifts in SiO₂ between forms of opposite charge, which it made about 2.5 times too large.", "known_error": "In our tests in r²SCAN, a cell about twice as large moved 35 shifts at 16 charged defects by a mean 0.02 eV (1.5% of their mean size) and at most 0.08, and 12 shifts at 6 neutral ones by a mean 0.04 eV (6%) and at most 0.15, at a deep defect in silicon. A cutoff of 600 eV with harder PAW files for the light elements moved 20 shifts by a mean 0.01 eV (0.7%). Like atoms' core levels in the perfect cells differ by up to 0.04 eV, and mostly by under 0.01, so a shift of under 0.1 eV means little. Searching 47 defects again, with three times the random moves, found a state that was over 0.1 eV lower at 5 of their 154 stable charges (3%), all in oxides.", "notes": ["V's own line isn't given, as this defect is the reference for V's other forms in this crystal.", "In our tests on a few gas molecules, the frozen core of this PAW file for Si made Si 2p shifts about 10% larger than all-electron ΔSCF's in PySCF with bonds to F or Cl, and about 20% with bonds to O."], "lines": [{"line": "N 1s", "atom": "N2", "which": "the N whose bonds the defect changes most, or one of several such, which is on or near a site of its own, 1.8 Å from the nearest part of the defect", "neighbours_in_r²SCAN": "2 Si at 1.77 Å and 1 V at 1.80 Å", "Bader_charge_in_r²SCAN_e": -1.87, "against": "the line of N on the same kind of site in the perfect crystal", "note": "With the hole the lowest empty level lies only 0.19 eV in r²SCAN and 0.09 eV in PBEsol above the highest filled one, at this k-point. So some charge may have fallen towards that hole, or another final state may lie close by, and this shift is less sure.", "shift_eV": {"r²SCAN": 0.71, "HSE06": 0.8, "PBEsol": 0.68}, "shift_from_the_mean_line_of_all_its_sites_eV": {"r²SCAN": 0.81, "HSE06": 0.9, "PBEsol": 0.78}, "agreement_between_methods": "The three methods agree on the sign. They span 0.12 eV, or 16% of their mean size.", "parts_in_r²SCAN_eV": {"initial_state": 1.4, "screening": -0.69}, "alignment_and_images_included_in_r²SCAN_eV": 0.43, "reference_sites_in_r²SCAN": [{"is_this_atom's": true, "share": 0.75, "neighbours": "3 Si at 1.73 to 1.74 Å", "Bader_charge_e": -2.31, "shift_from_the_mean_eV": 0.1}, {"share": 0.25, "neighbours": "3 Si at 1.73 Å", "Bader_charge_e": -2.31, "shift_from_the_mean_eV": -0.3}]}, {"line": "Si 2p", "atom": "Si13", "which": "of the Si at and around the defect, the one with the largest initial-state shift, which is on or near a site of its own, 3.1 Å from the nearest part of the defect", "neighbours_in_r²SCAN": "4 N at 1.72 to 1.77 Å", "Bader_charge_in_r²SCAN_e": 3.08, "against": "the line of Si in the perfect crystal", "shift_eV": {"r²SCAN": 0.56, "HSE06": 0.59, "PBEsol": 0.54}, "agreement_between_methods": "The three methods agree on the sign. They span 0.05 eV, or 9% of their mean size.", "parts_in_r²SCAN_eV": {"initial_state": 0.64, "screening": -0.08}, "alignment_and_images_included_in_r²SCAN_eV": 0.41, "reference_sites_in_r²SCAN": [{"neighbours": "4 N at 1.73 to 1.74 Å", "Bader_charge_e": 3.08}]}], "structure_in_r²SCAN": {"shape": "One V lies on a 4-fold site of Si, with 4 N at 1.80 to 1.81 Å.", "largest_force_eV_per_Å": 0.02, "triplet_above_the_closed_shell_at_this_structure_and_k_point_eV": 1.69, "nearest_and_most_shifted_atoms": {"columns": "atom, x, y and z (Å from the defect's middle), Bader charge (e), and initial-state shift (eV; N 1s and Si 2p) from its own site in the perfect crystal, or for one of the defect's own atoms from its reference", "rows": ["V1 0.000 0.000 0.000 +1.98 –", "N2 -1.431 -1.089 0.001 -1.87 +1.40", "N3 -0.031 0.934 -1.536 -1.89 +1.11", "N4 -0.031 0.934 1.537 -1.89 +1.11", "N5 1.407 -1.131 0.000 -1.88 +1.23", "Si6 0.001 -0.070 -2.965 +3.08 +0.55", "Si7 0.000 -0.070 2.965 +3.08 +0.55", "Si8 3.007 -0.407 -0.001 +3.08 +0.62", "N9 2.749 1.305 -0.001 -2.31 +0.63", "Si10 -0.216 2.684 -1.471 +3.08 +0.62", "Si11 -0.216 2.685 1.472 +3.08 +0.62", "Si12 1.173 -2.867 0.002 +3.08 +0.55", "Si13 -2.237 -1.589 -1.489 +3.08 +0.64", "Si14 -2.237 -1.589 1.491 +3.08 +0.63", "N15 -1.056 3.063 0.001 -2.31 +0.61", "N16 1.380 -1.098 2.899 -2.31 +0.54"]}, "primitive_cell_Å": ["0.0000 0.0000 -2.9061", "3.8027 -6.5865 0.0000", "-7.6055 0.0000 0.0000"], "supercell_matrix": [[0, 2, 1], [0, 1, -1], [-4, -1, 0]], "nearest_image_Å": 13.2}, "run_times": ["r²SCAN relaxation in VASP, with core levels and a triplet's single point (168 atoms): 1,137 s on 16 vCPUs (Intel Xeon).", "r²SCAN relaxation of the perfect cell in VASP, with core levels and Bader charges (168 atoms): 447 s on 16 vCPUs (AMD EPYC).", "r²SCAN single point in VASP, and its Bader charges in critic2, 2 runs (168 atoms): 265 to 934 s each on 16 vCPUs (AMD EPYC).", "r²SCAN single points without a core hole and with each, in VASP, from a semilocal warm-up, 3 runs (168 atoms): 382 to 2,672 s each on 16 vCPUs (AMD EPYC).", "HSE06 single point without a core hole, in VASP, from a semilocal warm-up, 2 runs (168 atoms): 684 to 1,593 s each on 16 vCPUs (AMD EPYC, Intel Xeon).", "HSE06 single point with a core hole, in VASP, from a semilocal warm-up, 5 runs (168 atoms): 758 to 1,764 s each on 16 vCPUs (AMD EPYC, Intel Xeon).", "PBEsol single points without a core hole and with each, in VASP, from a semilocal warm-up, 3 runs (168 atoms): 148 to 751 s each on 16 vCPUs (AMD EPYC, Intel Xeon).", "PBEsol single point without a core hole, in VASP, from a semilocal warm-up (168 atoms): 168 s on 16 vCPUs (AMD EPYC)."]}